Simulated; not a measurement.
{"formula": "Ca9Ga10Nb2Si6O42", "space_group": "P1", "property": "Bader charges", "method": {"name": "r²SCAN, with Bader's analysis of the density", "program": "our DFT code", "known_error": "In our tests on over 100 crystals, our DFT code's and VASP's mean charges of an element differed by 0.01 e in the median, and by about 0.3 e at most, in perchlorates, where our DFT code's match a calculation with all the electrons."}, "notes": ["Sites are numbered by element in the order of the structure's list, and are given only where an element's atoms differ by 0.05 e or more.", "A Bader charge is not an oxidation state: in a salt it's usually smaller, and in an alloy it also counts how the atoms share the space.", "Our own script averages the atoms' charges, and gives any maximum of the density on a bond between two like atoms of a non-metal or metalloid to those atoms.", "The remaining notes are on the crystal's structure and ground state.", "Where the moments lie on non-metals, the gap in r²SCAN can be far narrower than a hybrid functional's.", "r²SCAN can choose the wrong magnetic order, or give one to a crystal that really has none."], "caution": "The crystal's structure or ground state is in some doubt; see the notes after the results.", "values": {"mean_charges_e": {"Ca": 1.66, "Ga": 1.98, "Nb": 2.89, "Si": 3.3, "O": -1.44}, "charges_of_unlike_sites_e": {"O1": -1.56, "O2": -1.56, "O3": -1.3, "O4": -1.56, "O5": -1.63, "O6": -1.34, "O7": -0.99, "O8": -1.35, "O9": -1.57, "O10": -1.55, "O11": -1.55, "O12": -1.63, "O13": -1.11, "O14": -1.31, "O15": -1.56, "O16": -1.55, "O17": -0.95, "O18": -1.56, "O19": -1.63, "O20": -1.32, "O21": -1.3, "O22": -1.55, "O23": -1.56, "O24": -1.3, "O25": -1.45, "O26": -1.56, "O27": -1.29, "O28": -1.31, "O29": -1.56, "O30": -1.56, "O31": -1.29, "O32": -1.57, "O33": -1.63, "O34": -1.31, "O35": -1.29, "O36": -1.56, "O37": -1.32, "O38": -1.56, "O39": -1.57, "O40": -1.3, "O41": -1.61, "O42": -1.35}, "mean_basin_volumes_Å3": {"Ca": 12.4, "Ga": 7.8, "Nb": 8.8, "Si": 2.9, "O": 14.8}}, "structure": {"cell": {"a": 9.464, "b": 9.49, "c": 9.509, "alpha": 94.72, "beta": 94.4, "gamma": 94.84}, "sites": [["Ca", "1a", 0, 0, 0], ["Ca", "1a", 0.0021, 0.4243, 0.5751], ["Ca", "1a", 0.2456, 0.0888, 0.6752], ["Ca", "1a", 0.3199, 0.768, 0.9031], ["Ca", "1a", 0.3378, 0.3413, 0.3252], ["Ca", "1a", 0.5711, 0.4226, 0.0058], ["Ca", "1a", 0.6581, 0.1021, 0.2461], ["Ca", "1a", 0.6821, 0.6664, 0.6537], ["Ca", "1a", 0.9142, 0.747, 0.3391], ["Ga", "1a", 0.1821, 0.6058, 0.172], ["Ga", "1a", 0.1938, 0.371, 0.9404], ["Ga", "1a", 0.274, 0.7068, 0.5257], ["Ga", "1a", 0.284, 0.9559, 0.2718], ["Ga", "1a", 0.5208, 0.6963, 0.2829], ["Ga", "1a", 0.6074, 0.0319, 0.8651], ["Ga", "1a", 0.6095, 0.2871, 0.6055], ["Ga", "1a", 0.8642, 0.0314, 0.6088], ["Ga", "1a", 0.9408, 0.6175, 0.9459], ["Ga", "1a", 0.947, 0.3679, 0.1923], ["Nb", "1a", 0.5297, 0.9507, 0.5309], ["Nb", "1a", 0.8568, 0.2832, 0.8584], ["Si", "1a", 0.0087, 0.7636, 0.6735], ["Si", "1a", 0.0498, 0.1269, 0.3731], ["Si", "1a", 0.3382, 0.1011, 0.0068], ["Si", "1a", 0.3751, 0.4713, 0.6982], ["Si", "1a", 0.6755, 0.4308, 0.3401], ["Si", "1a", 0.6987, 0.7985, 0.055], ["O", "1a", 0.0237, 0.2935, 0.3531], ["O", "1a", 0.0285, 0.1125, 0.5421], ["O", "1a", 0.0399, 0.3727, 0.8101], ["O", "1a", 0.0823, 0.6693, 0.5494], ["O", "1a", 0.1164, 0.8723, 0.7758], ["O", "1a", 0.133, 0.6359, 0.9812], ["O", "1a", 0.166, 0.7914, 0.2832], ["O", "1a", 0.2126, 0.4125, 0.1311], ["O", "1a", 0.2182, 0.176, 0.913], ["O", "1a", 0.2213, 0.1172, 0.3602], ["O", "1a", 0.243, 0.979, 0.0818], ["O", "1a", 0.2687, 0.3756, 0.5817], ["O", "1a", 0.3015, 0.6106, 0.3554], ["O", "1a", 0.324, 0.8979, 0.5476], ["O", "1a", 0.3567, 0.4417, 0.8635], ["O", "1a", 0.3581, 0.6413, 0.6874], ["O", "1a", 0.3902, 0.7152, 0.1316], ["O", "1a", 0.4129, 0.0064, 0.8854], ["O", "1a", 0.4456, 0.2041, 0.1157], ["O", "1a", 0.473, 0.9654, 0.3239], ["O", "1a", 0.4832, 0.1337, 0.6226], ["O", "1a", 0.5451, 0.4542, 0.6813], ["O", "1a", 0.5507, 0.5048, 0.2499], ["O", "1a", 0.5515, 0.7488, 0.4736], ["O", "1a", 0.5783, 0.6886, 0.9634], ["O", "1a", 0.5804, 0.3071, 0.4127], ["O", "1a", 0.6195, 0.9023, 0.7126], ["O", "1a", 0.6527, 0.224, 0.8806], ["O", "1a", 0.6813, 0.9664, 0.0322], ["O", "1a", 0.693, 0.7803, 0.2236], ["O", "1a", 0.7104, 0.0454, 0.4821], ["O", "1a", 0.7516, 0.3386, 0.2189], ["O", "1a", 0.7807, 0.5372, 0.4477], ["O", "1a", 0.8012, 0.3014, 0.6535], ["O", "1a", 0.8068, 0.4648, 0.9453], ["O", "1a", 0.8623, 0.7791, 0.0164], ["O", "1a", 0.8757, 0.0768, 0.8004], ["O", "1a", 0.8869, 0.8379, 0.579], ["O", "1a", 0.9156, 0.6434, 0.7502], ["O", "1a", 0.9479, 0.236, 0.0389], ["O", "1a", 0.9562, 0.0095, 0.2657], ["O", "1a", 0.9861, 0.5588, 0.2031]], "relaxed_in": "r²SCAN", "starting_structure": "a calculated one from the Materials Project"}, "ground_state": {"method": "r²SCAN", "program": "our DFT code", "energy_above_hull_meV_per_atom": 47, "magnetic_order": "ferromagnetic", "kind_of_order_is_decided_in_this_method": false}, "notes_on_the_results": {"notes": ["The remaining notes are on the crystal's structure and ground state.", "The crystal's relaxation began in space group R3 with 69 atoms in the primitive cell, and didn't keep that symmetry.", "The magnetic order is undecided, since an order that lay near or below parallel spins in rougher runs has no final run on this structure."]}, "run_times": {"this_property": ["Our DFT code, r²SCAN single point with Bader charges (69 atoms, 4×4×4 k-mesh, spin-polarised): 8.8 min on 16 vCPUs (AMD EPYC)."]}}